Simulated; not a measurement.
{"formula": "Mg2Ge2As3P", "space_group": "C2", "property": "Seebeck coefficient against doping and temperature", "of": {"carriers": "holes"}, "method": {"name": "Boltzmann equation at a constant relaxation time, on HSE06's bands with spin–orbit coupling, as our own script fitted them to its levels and r²SCAN's", "program": "The DFT code and BoltzTraP2 26.3.1"}, "notes": ["BoltzTraP2 interpolated the bands from 544 k-points that symmetry leaves distinct, and misses further points near the edges by about 2 meV.", "Each mass is that of one parabolic band with as many holes and the same conductivity or Seebeck coefficient.", "The values without an axis are for grains of all orientations side by side. In so low a symmetry the axes are the conductivity's principal ones, which are found anew at each doping and temperature.", "While one sign of carrier conducts, the coefficient depends on how the relaxation time changes with energy, and not on its length. The second set of values has scattering in proportion to the density of states, which in doped crystals missed measurements by more, nearly always falling short, and sometimes had the wrong sign.", "Doping only moves the Fermi level in the static crystal's bands, which is crude at 10²¹ per cm³. Phonon drag and polarons are left out, and whether the crystal can be so doped or so heated isn't calculated.", "The remaining notes are on the crystal's structure and ground state.", "The gap in r²SCAN is typically 20 to 30% too narrow, by our tests."], "caution": "Some of these results are doubtful; see the notes after them.", "values": {"net_doping_per_cm3": [1e+18, 1e+19, 1e+20, 1e+21], "seebeck_coefficient_microvolt_per_K": {"300 K": [377, 205, 112, 46], "600 K": [550, 359, 202, 89], "900 K": [648, 452, 270, 125]}, "seebeck_coefficient_with_scattering_by_density_of_states_microvolt_per_K": {"300 K": [278, 103, 24, 8], "600 K": [408, 217, 75, 19], "900 K": [499, 304, 133, 34]}, "seebeck_coefficient_by_axis_microvolt_per_K": {"best conducting": {"300 K": [354, 181, 109, 46], "600 K": [533, 344, 200, 90], "900 K": [644, 448, 269, 126]}, "second": {"300 K": [400, 226, 118, 45], "600 K": [559, 374, 207, 87], "900 K": [654, 458, 272, 122]}, "third": {"300 K": [402, 228, 109, 47], "600 K": [566, 366, 201, 90], "900 K": [649, 452, 270, 126]}}, "conductivity_over_relaxation_time_1e18_per_ohm_m_s": {"300 K": [0.073, 0.66, 5.0, 38], "600 K": [0.053, 0.52, 4.7, 36], "900 K": [0.043, 0.43, 4.1, 32]}, "conductivity_over_relaxation_time_by_axis_1e18_per_ohm_m_s": {"best conducting": {"300 K": [0.11, 0.95, 6.0, 46], "600 K": [0.068, 0.66, 5.6, 43], "900 K": [0.053, 0.52, 4.9, 39]}, "second": {"300 K": [0.054, 0.52, 4.7, 36], "600 K": [0.046, 0.45, 4.3, 33], "900 K": [0.039, 0.39, 3.8, 30]}, "third": {"300 K": [0.052, 0.51, 4.4, 34], "600 K": [0.046, 0.45, 4.1, 31], "900 K": [0.038, 0.38, 3.6, 28]}}, "undoped_seebeck_coefficient_microvolt_per_K": {"900 K": -242}, "undoped_seebeck_coefficient_with_scattering_by_density_of_states_microvolt_per_K": {"900 K": -474}, "undoped_seebeck_coefficient_by_axis_microvolt_per_K": {"best conducting": {"900 K": -107}, "second": {"900 K": -318}, "third": {"900 K": -317}}, "undoped_conductivity_over_relaxation_time_1e18_per_ohm_m_s": {"900 K": 8.3e-05}, "undoped_conductivity_over_relaxation_time_by_axis_1e18_per_ohm_m_s": {"best conducting": {"900 K": 8.9e-05}, "second": {"900 K": 8.1e-05}, "third": {"900 K": 7.9e-05}}, "undoped_carriers_of_each_sign_per_cm3": {"900 K": 780000000000000.0}, "fermi_level_below_the_valence_band_top_eV": {"300 K": [-0.04, 0.03, 0.13, 0.33], "600 K": [-0.17, -0.05, 0.09, 0.32], "900 K": [-0.34, -0.16, 0.03, 0.28]}, "conductivity_mass_in_electron_masses": {"300 K": [0.39, 0.43, 0.56, 0.73], "600 K": [0.53, 0.54, 0.61, 0.78], "900 K": [0.65, 0.65, 0.69, 0.87]}, "seebeck_mass_in_electron_masses": {"300 K": [0.4, 0.47, 0.89, 1.5], "600 K": [0.78, 0.81, 1.1, 1.6], "900 K": [1.1, 1.1, 1.2, 1.6]}, "highest_power_factor_over_relaxation_time_1e10_W_per_m_K2_s": {"300 K": 9.0, "600 K": 29, "900 K": 50}, "doping_at_that_power_factor_per_cm3": {"300 K": 4e+20, "600 K": 7e+20, "900 K": 9e+20}, "seebeck_coefficient_at_that_power_factor_microvolt_per_K": {"300 K": 69, "600 K": 104, "900 K": 133}, "with_a_coefficient_of_at_least_100_microvolt_per_K": {"highest_power_factor_over_relaxation_time_1e10_W_per_m_K2_s": {"300 K": 7.2}, "doping_at_that_power_factor_per_cm3": {"300 K": 1e+20}, "seebeck_coefficient_at_that_power_factor_microvolt_per_K": {"300 K": 101}}, "gap_of_these_bands_eV": 1.77}, "structure": {"cell": {"a": 12.411, "b": 5.931, "c": 5.892, "beta": 117.86}, "sites": [["Mg", "4c", 0.1209, 0, 0.8637], ["Ge", "4c", 0.1235, 0.488, 0.3786], ["As", "2a", 0, 0.7149, 0], ["As", "4c", 0.2501, 0.7412, 0.727], ["P", "2b", 0, 0.2741, 0.5]], "relaxed_in": "r²SCAN", "starting_structure": "a calculated one from the Open Quantum Materials Database"}, "ground_state": {"method": "r²SCAN", "program": "dft", "energy_above_hull_meV_per_atom": 12, "magnetic_order": "none"}, "notes_on_the_results": {"notes": ["The bands are r²SCAN's, corrected by a fit to HSE06's own levels at 54 k-points. Near the edges the fit misses a point that is left out of it by about 3 meV, on average.", "The bands have a gap of 1.77 eV, against a gap of 1.43 eV in r²SCAN with spin–orbit coupling.", "Within 0.3 eV of their top, the valence bands have maxima at Γ (one valley) and at Γ (one valley, 0.19 eV lower).", "The undoped values hang on the gap, and the coefficient above all on the assumption that electrons and holes have the same relaxation time. At 900 K they hold only for a perfect crystal, since a real one's defects can outnumber so few carriers. At 900 K the coefficient can be tens of μV/K off, since the sums count no state over 18 kT from the Fermi level. At 300 and 600 K the gap is too wide for the sums to give them.", "The highest power factor is sought among the dopings of 10¹⁷ to 10²¹ per cm³ that give the coefficient the carriers' own sign, and leave the Fermi level within 0.5 eV of the gap. At 300 K its coefficient is under 100 μV/K in size, so the carriers' own conduction of heat would leave a poor thermoelectric."], "on_the_method": {"known_error": "In our only tests with gaps over 1 eV in r²SCAN, on three oxides and TiCoSb, whose gaps reach 2.2 eV, it fell short of all 14 measured coefficients, typically by a third."}}, "run_times": {"this_property": ["r²SCAN+SOC single point with band energies, 9 runs (8 atoms, 60 k-points): from 12 s (bands at 7 k-points) to 45 s (bands at 130 k-points) on 16 vCPUs (AMD EPYC), summing to 4.0 min.", "Gaussian-process model of a hybrid's correction to the bands, 3 runs: 3 to 4 s each on 4 vCPUs (AMD EPYC), summing to 10 s.", "HSE06+SOC single point with band energies, 2 runs (8 atoms, 16 k-points, light settings): 3.5 min (bands at 20 k-points) and 3.6 min (bands at 27 k-points) on 16 vCPUs (AMD EPYC).", "BoltzTraP2, band interpolation and Boltzmann transport (8 atoms, 16 bands, 544 irreducible k-points): 26 s on 4 vCPUs (AMD EPYC).", "BoltzTraP2, band interpolation and search for valleys (8 atoms, 16 bands, 544 irreducible k-points): 21 s on 4 vCPUs (AMD EPYC).", "Together these used 3.1 vCPU-hours."]}}